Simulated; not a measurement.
{"formula": "MgPd5S", "space_group": "P4/mmm", "property": "orbital make-up of the electronic states", "method": {"name": "r²SCAN, with Löwdin's projections of the states", "program": "our DFT code", "known_error": "In our tests on 61 crystals, our DFT code and VASP agreed within 0.05 eV on a centre and 1 point on a share nine times in ten, but another choice of orbitals often changes a share by 10 to 60% of itself, and typically moves a centre by 0.1 eV, or by 0.3 for an early metal's d and 0.7 for a metal's p."}, "notes": ["Our DFT code projects the states on free atoms' orbitals, made orthogonal by Löwdin's method, and our own script averages over energy, so counts and shares are approximate.", "A shell's centre is the mean energy of the middle 80% of its filled states, over all its element's atoms, and its marks are the means around their 10% and 90% points. Its count includes its share of the bonds, so a formally empty shell has one too.", "Energies are from the Fermi level, and states are counted down to −12 eV, or −17 for S 3p. A shell may have gaps between its marks, so its centre is a mean and needn't be a level. Weight in a distant band can pull a mark far out, and the centre too.", "Densities of states are of both spins, and are converged to about 5%, except beside narrow peaks and in dips. Those at the Fermi level are averaged over about 0.1 eV, so beside a steep edge they take in its tail.", "The rest of the states lies in shells that aren't named, such as most elements' outer s, or in no orbital, as between the atoms. Most metals' empty p shells aren't projected on, so their neighbours' counts and shares take in part of that weight."], "structure": {"cell": {"a": 3.941, "c": 6.867}, "sites": [["Mg", "1a", 0, 0, 0], ["Pd", "1c", 0.5, 0.5, 0], ["Pd", "4i", 0, 0.5, 0.2891], ["S", "1d", 0.5, 0.5, 0.5]], "relaxed_in": "r²SCAN", "starting_structure": "a calculated one, made by putting other elements into a structure from the Materials Project or the Crystallography Open Database and relaxing it with the learned potential PET-OMat"}, "values": {"filled_shells": {"Pd 4d": {"electrons_per_atom": 9.3, "centre_eV": -2.91, "lower_mark_eV": -4.9, "upper_mark_eV": -1.2}, "S 3p": {"electrons_per_atom": 4.3, "centre_eV": -6.17, "lower_mark_eV": -7.4, "upper_mark_eV": -1.4}}, "states_at_the_fermi_level_per_eV_per_atom": 0.35, "mean_states_per_eV_per_atom_in_ranges_from_the_fermi_level": {"−1.5 to 0 eV": 0.76, "−0.3 to 0 eV": 0.27, "0 to 0.3 eV": 0.34, "0 to 1.5 eV": 0.34}, "shares_at_the_fermi_level_percent": {"Pd 4d": 62, "S 3p": 19, "the rest": 19}, "states_at_the_fermi_level_per_eV_per_atom_of_its_element": {"Pd 4d": 0.3, "S 3p": 0.47}}, "ground_state": {"method": "r²SCAN", "program": "our DFT code", "energy_above_hull_meV_per_atom": 30, "magnetic_order": "none"}, "notes_on_the_results": {"notes": ["Within 1.5 eV of the Fermi level the density of states, per eV and atom and averaged over about 0.1 eV, is highest (1.51) at the lower end of that range. Within 1.5 eV of the Fermi level it is lowest (0.24) at −0.25 eV."]}, "run_times": {"this_property": ["Our DFT code, r²SCAN single point with density of states (7 atoms, 405 k-points, 2,890-point k-mesh for the density of states): 36 s on 4 vCPUs (AMD EPYC)."]}}